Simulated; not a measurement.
{"formula": "CaMoB3", "space_group": "P2_1/m", "property": "vacancy", "of": {"defect": "Ca vacancy", "charge": 0}, "method": {"name": "r²SCAN supercell, relaxed in a fixed cell", "program": "dft", "known_error": "In 25 pure metals the vacancy's energy was 0.3 eV from the measured one on average and up to 1.1 eV off; no alloy or metallic compound was checked, and of magnetic compounds only two oxides, whose O vacancies were 0.3 and 0.9 eV too high."}, "notes": ["It is in a supercell of 80 atoms that repeats every 10.0 Å."], "caution": "Some of these results are doubtful; see the notes after them.", "values": {"formation_energy_with_its_atom_put_in_its_element_eV": 2.22, "the_same_with_no_atom_moved_eV": 2.53, "element_as": "fcc Ca (space group Fm-3m)", "change_of_net_moment_muB": 0.0}, "structure": {"cell": {"a": 5.482, "b": 3.1, "c": 6.95, "beta": 102.84}, "sites": [["Ca", "2e", 0.1693, 0.25, 0.207], ["Mo", "2e", 0.315, 0.25, 0.7157], ["B", "2e", 0.566, 0.25, 0.033], ["B", "2e", 0.5885, 0.25, 0.5077], ["B", "2e", 0.9165, 0.25, 0.5085]], "relaxed_in": "r²SCAN", "starting_structure": "a calculated one, made by putting other elements into a structure from the Materials Project or the Crystallography Open Database and relaxing it with the learned potential PET-OMat"}, "ground_state": {"method": "r²SCAN", "program": "dft", "energy_above_hull_meV_per_atom": 4, "magnetic_order": "none"}, "notes_on_the_results": {"notes": ["Relaxing moves the nearest atoms: 9 B by between 0.20 Å inwards and 0.03 Å outwards; 2 Ca by 0.13 Å inwards.", "A learned potential (PET-OMat) gave DFT its first guess, and found no other low minimum by pushing the atoms around this vacancy.", "The crystal lies above a mixture that has elemental Ca, so Ca's chemical potential in it may be above the element's, which would raise the energy by as much."]}, "run_times": {"this_property": ["The learned potential PET-OMat, relaxations of a supercell with a vacancy (79 atoms, 1 defect position): 29 s on 16 vCPUs (Intel Xeon).", "r²SCAN relaxation in a fixed cell, 2 runs (18 k-points, 4 steps): 31 s (80 atoms) and 35 s (79 atoms) on 16 vCPUs (AMD EPYC).", "r²SCAN single point, 5 runs: from 17 s (10 atoms, 1,400 k-points) to 2.0 min (79 atoms, 175 k-points) on 16 vCPUs, summing to 5.2 min.", "r²SCAN single point (10 atoms, 144 k-points): 5 s on 4 vCPUs (AMD EPYC).", "Together these used 1.8 vCPU-hours.", "Its runs, timed or not, include those on the perfect crystal, but not any shared ones behind its element's energy."]}}